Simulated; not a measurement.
{"formula": "La4Al2O9", "space_group": "P2_1/c", "property": "point defect", "of": {"defect": "Si on Al's site", "site": ["Al", "4e", 0.1503, 0.1937, 0.6229]}, "method": {"name": "r²SCAN supercell at one k-point, searched from several starting structures in PBEsol, relaxed in VASP, given its energies by single points in our DFT code, corrected for its size, and set against HSE06's band edges", "program": "VASP 6.6.1 for the supercells' structures, with our DFT code for their energies, our DFT code for the band edges and the permittivity, and pydefect 0.10.1 for the correction", "known_error": "Twenty donors' levels were 0.15 eV from measured ones on average, but the seven deeper than 0.1 eV were 0.4 off and the worst 1.4; formation energies were 0.5 eV off for Schottky and Frenkel pairs, nearly all in halides, and a like calculation of neutral oxygen vacancies was 0.8 eV off. All those tests but the oxygen vacancies' had VASP's energies for the supercells, and not our DFT code's. The cells weren't relaxed again in our DFT code, which would usually change the energies only slightly."}, "notes": ["The remaining notes are on the crystal's structure and ground state.", "The gap in r²SCAN is typically 20 to 30% too narrow, by our tests."], "caution": "Some of these results are doubtful; see the notes after them.", "structure": {"cell": {"a": 7.946, "b": 11.087, "c": 11.449, "beta": 109.82}, "sites": [["La", "4e", 0.0246, 0.0943, 0.2922], ["La", "4e", 0.1667, 0.6256, 0.5737], ["La", "4e", 0.3369, 0.1262, 0.9173], ["La", "4e", 0.4721, 0.5811, 0.188], ["Al", "4e", 0.1503, 0.1937, 0.6229], ["Al", "4e", 0.2721, 0.6957, 0.8689], ["O", "4e", 0.0633, 0.7392, 0.8778], ["O", "4e", 0.0703, 0.0079, 0.8981], ["O", "4e", 0.1374, 0.2284, 0.4708], ["O", "4e", 0.2029, 0.0445, 0.6748], ["O", "4e", 0.2694, 0.7172, 0.2388], ["O", "4e", 0.281, 0.2156, 0.2471], ["O", "4e", 0.279, 0.5443, 0.8268], ["O", "4e", 0.4146, 0.7336, 0.0172], ["O", "4e", 0.4252, 0, 0.1064]], "relaxed_in": "r²SCAN", "starting_structure": "a calculated one from the Materials Project"}, "values": {"host_band_gap_eV": 5.71, "stable_charges": [1, 0], "further_charges_may_be_stable": true, "transition_levels": [{"charges": "+1/0", "above_valence_band_eV": null, "below_conduction_band_eV": null}], "formation_energy_with_fermi_level_at_valence_band_top_eV": {"+1": -4.33, "0": null}, "formation_energy_with_fermi_level_in_mid_gap_eV": -1.48, "growth_for_these_energies": {"favours_the_defect": "most", "chemical_potentials_from_elements_at_0_K_eV": {"Si": -0.27, "Al": -1.25}, "in_equilibrium_with": ["the phases into which the crystal would decompose, in its place", "solid La₂O₃ from the Materials Project", "solid LaAlO₃ from the Materials Project", "solid La₆Si₁₁ (structure by analogy)", "solid La₄SiO₈ (structure by analogy)"]}, "unpaired_electrons": {"+1": 0, "0": 1}}, "ground_state": {"method": "r²SCAN", "program": "our DFT code", "energy_above_hull_meV_per_atom": 12, "magnetic_order": "none"}, "notes_on_the_results": {"notes": ["Charges from +1 to −1 were calculated, in a supercell of 120 atoms whose images lie 11.5 Å apart. There, at one mean-value k-point, away from Γ, VASP relaxed 13 defect structures with PBEsol, and then, with r²SCAN, the best at each charge that the defect held. A relaxation stops, often at its first step in the second functional, once it is predicted to gain under 4 meV more in the first or 8 meV in the second, and that gain is counted. One that runs out of steps may have up to 50 meV left. The size correction (after Kumagai and Oba) uses a static permittivity of 13.2 to 17.8 by axis. Of two sites it is on the one that is lowest at a charge of +1, by 0.01 eV in PBEsol. Its other charges were started only there, and on another site its levels may differ.", "Aligned by the mean electrostatic potential, HSE06's valence-band top lies 0.71 eV below r²SCAN's, and its conduction-band bottom 0.25 eV above r²SCAN's, whose gap is 4.76 eV with the supercell's settings. Unless it is said below, a deep level stays put while those edges move, so its depth changes by that edge's shift.", "The formation energies and levels are from single points in our DFT code with r²SCAN, at the same k-point, on the structures that VASP relaxed: the perfect cell's and the defect's at charges of +1 and −1, and also as the trapped electron distorts it. The elements' energies are our DFT code's too, as the chemical potentials are. The structures, the spins, the orbitals that decide which states count and the relaxation that follows a capture are VASP's. So are r²SCAN's own gap and band edges above.", "The charges' crossing (+1/−1) lies 5.33 eV above the valence-band top.", "At a charge of +1, it has 4 O at 1.63 to 1.65 Å, where Al had 4 O at 1.76 Å. At a charge of −1, it has 3 O at 1.70 Å, where Al had 4 O at 1.76 Å (of which 1 O is now 3.04 Å away), and lies 1.0 Å off the site. At a charge of 0 the defect has the localised electron. It is shared by two La, which close from 5.27 to 5.04 Å and hold 32% and 16% of its orbital. Farther out, one O at 4.12 Å moves most, by 0.30 Å.", "These energies put the crystal 12 meV per atom above its competing phases of other formulas, which is within the functional's error, so it is taken as level with them, which narrows the chemical potentials' range or fixes them.", "The following capture's numbers are only for information, and aren't settled, since the energy of one of its two charges isn't. At a charge of 0 the defect can capture a hole from the valence-band top, which frees 5.11 eV. The atoms then move, by 3.0 amu^½ Å in mass-weighted distance, and give 1.00 eV to phonons, so the emission peaks at 4.10 eV. Of that relaxation, 0.31 eV is the correction for the cell's size, mostly for the ions' polarisation beyond it. The motion and its forces are only those within the cell. By the forces that set off that motion, the phonons' mean energy is 53 meV, and so the Huang–Rhys factor is 19. That makes the band 0.55 eV wide at half its height in the cold, and 0.62 eV at 300 K. The two states' parabolas cross 4.2 eV up, which is the classical barrier to capture without light. Any error in HSE06's gap passes into these energies.", "Much of the conduction-band bottom lies on La, whose 4f levels r²SCAN misplaces, so the defect's levels are less sure than usual.", "At a charge of 0 the electron settles on La, whose empty 4f levels r²SCAN puts too low, so that charge's energy and levels aren't settled. Whether a charge more negative than 0 is stable isn't known, since that turns on an energy that this method can't give.", "These numbers aren't settled, and are only for information. With the Fermi level at the valence-band top, the formation energy came out at 0.77 eV at a charge of 0 and 6.32 eV at −1. A localised carrier's energy is from an orbital of the distorted cell without it, and moves with its band edge from r²SCAN to HSE06. Counted from the valence-band top, the runs put the level (+1/0) at 5.11 eV and the level (0/−1) at 5.55 eV.", "O₂ is taken as no richer than at 1000 K and 1 bar, and all else is at 0 K. With the Fermi level less than 4.33 eV above the valence-band top its energy is below zero, so it would form until it had pushed the Fermi level back.", "Only the nearest neighbours are listed, so longer bonds may be left out. HSE06 often makes so wide a gap too narrow, by a few tenths of an eV or, in the widest, by over 2 eV, so levels may lie further from one edge or both than is given, and one just inside the true gap may be missed. The edges' error also passes into the formation energies of charged states, and of those with a shallow or localised carrier.", "Since r²SCAN puts La's 4f levels too low, the charge of 0 may not be stable at all."]}, "run_times": {"this_property": ["Our DFT code, r²SCAN single point (60 atoms, 12 k-points): 15 s on 16 vCPUs (AMD EPYC).", "Our DFT code, HSE06 single point with band energies (60 atoms, 6 k-points, bands at 1 k-point): 7.9 min on 32 vCPUs (AMD EPYC).", "Our DFT code, r²SCAN single point with band energies (60 atoms, 24 k-points, bands at 4 k-points): 22 s on 16 vCPUs (AMD EPYC).", "Our DFT code, r²SCAN DFPT Γ-point phonons, permittivity and Born charges with their ground state (60 atoms, 12 k-points, further k-points of its own for the field's response): 6.8 min on 16 vCPUs (AMD EPYC).", "pydefect, finite-size charge corrections, 21 runs: 2 to 6 s each on 4 vCPUs, summing to 58 s.", "Our DFT code, r²SCAN single point, 4 runs (120 atoms, 1 k-point): from 98 s to 3.3 min (charged cell) on 4 vCPUs (Intel Xeon), summing to 10 min.", "Our DFT code, r²SCAN single point with band energies (60 atoms, 24 k-points, bands at 12 k-points): 4.7 min on 4 vCPUs (Intel Xeon).", "Its runs, timed or not, include those on the perfect crystal, and any on an element, but not those behind its hull of competing phases."]}}